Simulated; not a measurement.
{"material": "P6₃/mmc Nb₂AlC(0001) on R-3m Ti₅Al₂C₃(0001)", "family": "joints between two conductors", "design": {"substrate": "Ti5Al2C3", "film": "Nb2AlC", "fit": 1}, "method": "One abrupt interface between two stoichiometric slabs in vacuum, at 0 K, with the film strained to the substrate. Indices are on the axes of each space group's standard setting. Each crystal was relaxed beforehand in r²SCAN+rVV10 in VASP. The learned potential PET-MAD ranked its faces and endings, and with D3 chose the arrangement, and but for magnetic metals and some other magnets set the film's thinning and inner displacements and each slab's far face, which DFT holds as they are. r²SCAN+rVV10 in our DFT code (PAW, 480 eV, dipole correction) relaxed up to 6 Å on each side of the interface, and the same atoms of each slab alone, for up to three pairs of endings. The values are those of the pair with the highest work of separation less the cost of its two cuts, which is the potential's less what the bare slabs gain in DFT.", "check_against_measurements": {"summary": "The works were compared with published values for 30 pairs. The 6 pairs of solid elements, whose values rest on estimated surface energies, were 0.27 J/m² off (root mean square), but the 24 of a metal on a carbide, nitride or boride, mostly measured as liquid drops and then raised by 28% (the median by which the solid metals' calculated surface energies exceed their liquids' measured surface tensions), were 1.3 J/m² too high on average, and their differences hardly beat predicting none (1.15 against 1.26 J/m²). The work functions of 41 faces, nearly all of elements, were 0.31 eV off, and 0.11 eV too low on average. Works between other compounds, and the distance, are unchecked. About a fifth of the library was added after this comparison: most of its magnets, ordered alloys and semimetals, every crystal of over 24 atoms, and those with Pr, Nd or a noble gas.", "properties": {"work of separation": {"bar": "missed, with an error in a change of 1.18 J/m², against a bar of 0.45 and 1.44 for predicting no change", "least_change_taken_as_resolved": "1.45 J/m²"}, "contact potential": {"bar": "missed, with an error in a change of 0.41 eV, against a bar of 0.30 and 0.82 for predicting no change", "least_change_taken_as_resolved": "0.45 eV"}}}, "warnings": ["Nothing tests how far the two crystals would react in time, or whether this interface could be grown. Other faces, endings or oxygen contents can give very different values."], "substrate": {"formula": "Ti5Al2C3", "space_group": "R-3m", "lattice_lengths_A": [3.061, 3.061, 48.44], "face": "(0001)", "cells_in_the_ending": 1, "outer_planes_before_relaxing": "Al, Ti at 2.3 Å", "on_the_relaxed_bare_face": "each element's outermost atom lies at a depth of 0.0 Å for Al, 2.2 Å for Ti and 3.4 Å for C", "bare_work_function_eV": 4.29}, "film": {"formula": "Nb2AlC", "space_group": "P6_3/mmc", "lattice_lengths_A": [3.097, 3.097, 13.922], "face": "(0001)", "cells_in_the_ending": 1, "outer_planes_before_relaxing": "Nb, C at 1.3 Å, Nb at 2.5 Å", "on_the_relaxed_bare_face": "each element's outermost atom lies at a depth of 0.0 Å for Nb, 1.2 Å for C and 4.8 Å for Al", "note": "The lattice lengths are the unstrained crystal's, and the bare levels the strained film's.", "bare_work_function_eV": 4.88}, "fit": "1 cell of Nb₂AlC(0001) on 1 of Ti₅Al₂C₃(0001), with [1-210] along [1-210], in 8.1 Å² and 18 atoms; the film is strained by −1.1% and −1.1% in the plane and +1.1% along its normal", "values": {"work_of_separation_J_per_m2": 5.13, "shortest_distance_across_A": 2.87, "contact_potential_eV": 0.59}, "standard_errors": {"work_of_separation_J_per_m2": 0.04, "contact_potential_eV": 0.27, "shortest_distance_across_A": 0.09}, "definitions": {"work_of_separation_J_per_m2": "The energy to part the interface into two relaxed slabs, with the film still strained.", "shortest_distance_across_A": "The shortest distance between an atom of the substrate and one of the film.", "contact_potential_eV": "The film's work function less the substrate's, on the bare faces that join.", "standard_errors": "Rough allowances for tied endings, a field in a slab, charge in r²SCAN's bands or a semimetal's gap on the k-mesh. They aren't statistical, and leave out the method's own error."}, "search": ["the learned potential PET-MAD, with D3's dispersion, relaxed 96 placings of 6 pairs of endings, and has a work of separation of 5.49 J/m² for this one", "Ti₅Al₂C₃ ends, before relaxing and in one cell of its face, in Al, Ti at 2.3 Å", "Nb₂AlC ends, before relaxing and in one cell of its face, in Nb, C at 1.3 Å, Nb at 2.5 Å"], "other_endings": ["in the same DFT with Ti₅Al₂C₃ ending in another arrangement of the same planes, which ranks 0.05 J/m² behind: contact potential +0.51 eV and work of separation 5.12 J/m², with a bare work function of 4.37 eV for Ti₅Al₂C₃ and Nb–Al nearest across (its joined cell's furthest atom, of Al, moved 0.03 Å)", "in the same DFT with Ti₅Al₂C₃ ending in Ti, C at 1.1 Å, Ti at 2.4 Å, which ranks 0.07 J/m² behind: contact potential +0.05 eV and work of separation 5.06 J/m², with a bare work function of 4.83 eV for Ti₅Al₂C₃ and Nb–Ti nearest across (its joined cell's furthest atom, of Ti, moved 0.03 Å)", "another pair of endings ties with the first, in this ranking or in the potential's alone, so its values could have come first"], "bonding": "shortest distance across 2.87 Å (Nb–Al, the film's atom first); contacts within 1.17 times their covalent radii and 0.7 Å of both atoms' shortest: Nb–Al 37.0 per nm² at 2.87–2.88 Å", "structure": {"cell_A": [[3.061, 0.0, 0.0], [-1.53, 2.651, 0.0], [0.0, 0.0, 40.96]], "symbols": "Ti C Ti C Ti Al Ti C Ti Al Al Nb C Nb Al Nb C Nb", "substrate_atoms": 10, "positions_from_the_learned_potential_A": [[-0.0, 1.77, 6.59], [3.06, 0.0, 7.64], [1.53, 0.89, 8.95], [0.0, 1.77, 10.23], [0.0, 0.0, 11.31], [1.53, 0.88, 13.59], [1.53, 2.65, 15.84], [-0.0, 1.77, 16.98], [1.53, 0.88, 18.13], [1.53, 2.65, 20.38], [1.53, 2.65, 34.37], [1.52, 0.88, 32.13], [-0.01, 1.76, 30.88], [1.52, 2.65, 29.61], [1.52, 0.88, 27.36], [1.53, 2.65, 25.12], [-0.0, 1.76, 23.87], [1.53, 0.88, 22.62]], "relaxed_positions_A": [[-0.0, 1.77, 6.59], [3.06, 0.0, 7.64], [1.53, 0.89, 8.95], [0.0, 1.77, 10.23], [0.0, 0.0, 11.31], [1.53, 0.88, 13.59], [1.53, 2.65, 15.86], [-0.0, 1.77, 16.99], [1.53, 0.88, 18.14], [1.53, 2.65, 20.39], [1.53, 2.65, 34.43], [1.53, 0.88, 32.2], [-0.0, 1.76, 30.95], [1.53, 2.65, 29.68], [1.53, 0.88, 27.43], [1.54, 2.64, 25.17], [-0.0, 1.77, 23.91], [1.52, 0.89, 22.65]], "largest_force_eV_per_A": 0.019}, "run_times": ["structure search with the learned potential PET-MAD and D3 (18 atoms): 79 s on 16 vCPUs (AMD EPYC).", "r²SCAN+rVV10 relaxation of a slab in our DFT code, 7 runs (8 to 18 atoms): 15 to 38 s each on 16 vCPUs (AMD EPYC, Intel Xeon).", "r²SCAN+rVV10 single point of a slab in our DFT code, 7 runs (8 to 18 atoms): 7 to 33 s each on 16 vCPUs (AMD EPYC, Intel Xeon)."]}